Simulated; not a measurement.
{"formula": "BaSr6Ir", "space_group": "C2/c", "property": "Mössbauer parameters", "of": {"nucleus": "193Ir"}, "method": {"name": "r²SCAN", "program": "dft", "known_error": "These runs use the DFT code's usual PAW data, as the ground state did."}, "notes": ["The hyperfine field rests on the calculated magnetic order, leaves out its orbital and dipolar parts, which can be as large, and isn't given as a value. It has hardly been tested at this nucleus, and may be several times off.", "Spin–orbit coupling is left out, which can move the gradients at and beside Ir. In our tests it moved some heavy elements' by next to nothing, and Bi's in Bi₂Se₃ by over half.", "The gradients are those of the magnetic state, whose order, uneven filling of the orbitals or slight distortion can give a site a gradient or an asymmetry that the structure's symmetry forbids.", "The remaining notes are on the crystal's structure and ground state.", "r²SCAN can give a metal moments that are too large, or that the real one lacks, and can choose the wrong order."], "values": {"sites": {"Ir": {"isomer_shift_mm_per_s": 3.02, "quadrupole_splitting_mm_per_s": -0.49, "Vzz_1e21_V_per_m2": -2.91, "asymmetry": 0.72, "Vzz_axis": "at 61° to its shortest bond (to Sr)", "contact_hyperfine_field_T": null}}}, "structure": {"cell": {"a": 14.954, "b": 7.542, "c": 14.926, "beta": 102.37}, "sites": [["Ba", "4e", 0, 0.0942, 0.25], ["Sr", "8f", 0.0796, 0.405, 0.8985], ["Sr", "8f", 0.1514, 0.0665, 0.5375], ["Sr", "8f", 0.2145, 0.4127, 0.1677], ["Ir", "4c", 0.25, 0.25, 0]], "relaxed_in": "r²SCAN", "starting_structure": "a calculated one from the Alexandria database"}, "ground_state": {"method": "r²SCAN", "program": "dft", "energy_above_hull_meV_per_atom": null, "magnetic_order": "ferromagnetic", "kind_of_order_is_decided_in_this_method": false}, "notes_on_the_results": {"notes": ["The parameters are for atoms at rest. Velocities are for the γ ray of 73 keV. The splitting has the sign of eQVzz, for the ground level's tabulated quadrupole moment Q of +751 mb (Stone, IAEA, INDC(NDS)-0833, 2021).", "At Ir the calculation gives a contact hyperfine field of −9.0 T, counted as positive along the crystal's net spin moment.", "The isomer shift is against Ir metal, from the density at the nucleus by a straight line that is fitted to the measured shifts of 7 sites. So few sites make the known error itself unsure, and five of them are complex ions, which we calculated in salts of our own choice.", "The remaining notes are on the crystal's structure and ground state.", "We don't give the energy above the hull, which is in doubt."]}, "run_times": {"this_property": ["r²SCAN single point with electric field gradients (16 atoms, 288 k-points, spin-polarised): 14 min on 16 vCPUs (Intel Xeon).", "r²SCAN single point with electric field gradients on a coarser k-mesh as a check (16 atoms, 120 k-points, spin-polarised): 2.0 min on 16 vCPUs (Intel Xeon).", "Together these used 4.4 vCPU-hours."]}}